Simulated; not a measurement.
{"formula": "MgHf5Co6", "space_group": "Immm", "property": "electric field gradients and quadrupole couplings", "method": {"name": "r²SCAN", "program": "dft", "known_error": "In our tests on 74 crystals, none a known magnet or with a U, 83 quadrupole couplings lay typically 10% from the measured ones, but small ones can be far off, and in four salts with nearly degenerate d orbitals Fe's Mössbauer splittings were mostly 1.6 to 3 times too large."}, "notes": ["The gradients are for atoms at rest. Vzz is the tensor's principal value of largest size. A coupling is the size of eQVzz/h, for the isotope's tabulated quadrupole moment Q (Stone, IAEA, INDC(NDS)-0833, 2021). A site's number counts its element's sites in the structure's order.", "Spin–orbit coupling is left out, which can move the gradients at and beside Hf. In our tests it moved some heavy elements' by next to nothing, and Bi's in Bi₂Se₃ by over half.", "The gradients are those of the magnetic state, whose order, uneven filling of the orbitals or slight distortion can give a site a gradient or an asymmetry that the structure's symmetry forbids. Where it makes a site's atoms differ, the largest is given. An NQR line leaves out the hyperfine field of that order, which would split it.", "The remaining notes are on the crystal's structure and ground state.", "r²SCAN puts the magnetic metals Cr, Fe and Co too low in energy beside many of their compounds, so one that has been made can seem unstable, most of all where that element is among its competing phases.", "r²SCAN can give a metal moments that are too large, or that the real one lacks, and can choose the wrong order."], "caution": "Some of these results are doubtful; see the notes after them.", "values": {"sites": {"Mg": {"Vzz_1e21_V_per_m2": -0.23, "asymmetry": 0.02, "isotope": "25Mg", "quadrupole_coupling_size_MHz": 1.12, "highest_NQR_line_MHz": 0.337}, "Hf1": {"Vzz_1e21_V_per_m2": 8.3, "asymmetry": 0.95, "isotope": "177Hf", "quadrupole_coupling_size_MHz": 676, "highest_NQR_line_MHz": 131}, "Hf2": {"Vzz_1e21_V_per_m2": -0.92, "asymmetry": 0.55, "isotope": "177Hf", "quadrupole_coupling_size_MHz": 75.2, "highest_NQR_line_MHz": 15.6}, "Hf3": {"Vzz_1e21_V_per_m2": 3.45, "asymmetry": 0.87, "isotope": "177Hf", "quadrupole_coupling_size_MHz": 281, "highest_NQR_line_MHz": 55.4}, "Co1": {"Vzz_1e21_V_per_m2": 1.28, "asymmetry": 0.05, "Vzz_axis": "along c", "isotope": "59Co", "quadrupole_coupling_size_MHz": 13.0, "highest_NQR_line_MHz": 2.79}, "Co2": {"Vzz_1e21_V_per_m2": 0.35, "asymmetry": 0.89, "Vzz_axis": "at 34° to its shortest bond (to Hf)", "isotope": "59Co", "quadrupole_coupling_size_MHz": 3.53, "highest_NQR_line_MHz": 0.691}}}, "structure": {"cell": {"a": 4.436, "b": 6.293, "c": 13.312}, "sites": [["Mg", "2a", 0, 0, 0], ["Hf", "2d", 0.5, 0, 0.5], ["Hf", "4i", 0, 0, 0.3317], ["Hf", "4j", 0.5, 0, 0.1599], ["Co", "4h", 0, 0.2377, 0.5], ["Co", "8l", 0, 0.2561, 0.1708]], "relaxed_in": "r²SCAN", "starting_structure": "a calculated one from the Alexandria database"}, "ground_state": {"method": "r²SCAN", "program": "dft", "energy_above_hull_meV_per_atom": 3, "magnetic_order": "ferromagnetic"}, "notes_on_the_results": {"notes": ["At Co2, a coarser mesh of k-points changes the gradient by 14%.", "By Löwdin's projections, Co1's d orbitals hold 7.87 electrons, and dxy + dx²−y² − (dxz + dyz)/2 − dz² is +0.07, with z along the axis of Vzz; Co2's d orbitals hold 7.83 electrons, and dxy + dx²−y² − (dxz + dyz)/2 − dz² is +0.02, with z along the axis of Vzz. These counts move charge from anions to cations, so they compare only between sites with like neighbours, and to about 0.03 electron. A positive imbalance makes Vzz more positive, but uneven p orbitals, which aren't counted, often outweigh it.", "At Mg, Hf1, Hf2 and Hf3, a coarser mesh of k-points may change the gradient by up to a quarter, or by 0.04 × 10²¹ V/m² where it is small.", "Where the asymmetry is near 1, Vzz's sign and axis say little."]}, "run_times": {"this_property": ["r²SCAN single point with electric field gradients, 2 runs (12 atoms, spin-polarised): 77 s (480 k-points) and 3.2 min (1,080 k-points) on 16 vCPUs (Intel Xeon).", "r²SCAN single point (12 atoms, 480 k-points, spin-polarised): 1.7 min on 16 vCPUs (Intel Xeon).", "Together these used 1.7 vCPU-hours."]}}